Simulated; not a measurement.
{"formula": "NaBaSc(BO3)2", "space_group": "R-3", "property": "lattice thermal conductivity", "of": {"temperature_K": 300}, "method": {"name": "the phonons' Boltzmann equation by relaxation times, with three-phonon and isotope scattering, and wave-like tunnelling between branches, on forces from r²SCAN", "program": "The DFT code and phono3py 4.13, with our own scripts for the force constants", "known_error": "In our tests near 300 K, some in PBEsol, crystals that were too anharmonic for this method or had imaginary modes came out at 0.3 to 4 times the measured value."}, "notes": ["The crystal is taken as perfectly ordered, and any mixing of its elements on one kind of site, as in a solid solution, would usually lower the conductivity, and greatly if their masses differ widely.", "An element's sites are numbered in the order in which the structure lists them.", "Wavevectors q are in the reciprocal axes of the conventional cell.", "The remaining notes are on the crystal's structure and ground state.", "The gap in r²SCAN is typically 20 to 30% too narrow, by our tests."], "caution": "Some of these results are doubtful; see the notes after them.", "structure": {"cell": {"a": 5.242, "c": 34.639}, "sites": [["Na", "6c", 0, 0, 0.1235], ["Ba", "6c", 0, 0, 0.3969], ["Sc", "3a", 0, 0, 0], ["Sc", "3b", 0, 0, 0.5], ["B", "6c", 0, 0, 0.204], ["B", "6c", 0, 0, 0.2972], ["O", "18f", 0.0311, 0.5152, 0.37], ["O", "18f", 0.0336, 0.4703, 0.8702]], "relaxed_in": "r²SCAN", "starting_structure": "a calculated one from the Materials Project"}, "values": {"conductivity_W_per_m_K": null}, "ground_state": {"method": "r²SCAN", "program": "dft", "energy_above_hull_meV_per_atom": 0, "magnetic_order": "none"}, "notes_on_the_results": {"notes": ["The conductivity isn't settled, since the fitted force constants give imaginary phonons, among them a long sound wave of 2i cm⁻¹ at q = (0, 0, 1/4) (in the Brillouin zone of R-3), moving the atoms mostly perpendicular to c, with 42% of its kinetic energy on Ba, 31% on O (17% on O1 and 14% on O2) and 13% on Sc, which may be the fit's error or a real instability.", "With the imaginary modes simply left out, phono3py gives 1.6 W/(m K) at 300 K, as a mean over directions, with principal values from 0.68 to 2.1. That is by relaxation times and tunnelling, and without four-phonon scattering. It may be far off, and counts as no value. In our test in DFT, five real crystals with modes of up to 110i cm⁻¹ came out at 0.3 to 1.9 times their measured conductivities.", "In its harmonic spectrum, by frozen waves, a mode at Γ or on the zone's boundary is too soft, beside the calculation's noise, to be sure of its frequency or that it's real."]}, "run_times": {"this_property": ["Drawing of randomly displaced supercells: 1 s on 4 vCPUs (AMD EPYC).", "r²SCAN single point, 54 runs: from 5 s (110 atoms, 2 k-points) to 18 s (88 atoms, 6 k-points) on 16 vCPUs, summing to 11 min.", "r²SCAN single point, 14 runs (66 atoms): from 17 s (3 k-points) to 30 s (4 k-points) on 4 vCPUs (Intel Xeon), summing to 5.7 min.", "r²SCAN DFPT permittivity and Born charges with their ground state (22 atoms, 49 k-points, further k-points of its own for the field's response): 23 s on 16 vCPUs (Intel Xeon).", "phono3py, harmonic phonons, after a fit of force constants to given forces (22 atoms, 243 q-points): 2.6 min on 16 vCPUs (AMD EPYC).", "phono3py, phonon Boltzmann transport by relaxation times with three-phonon scattering, after a fit of force constants to given forces (22 atoms, 243 q-points): 5.4 min on 16 vCPUs (AMD EPYC).", "Together these used 5.5 vCPU-hours."]}}